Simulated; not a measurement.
{"formula": "VO2", "space_group": "P4/ncc", "property": "a calculation that gave no result", "of": {"calculation": "a core-hole calculation", "settings": {"element": "V", "functional": "hse06"}}, "method": {"name": "a core-hole calculation in HSE06, for the crystal as relaxed in r²SCAN+U (U = 1 eV on V)", "program": "dft"}, "notes": ["The remaining notes are on the crystal's structure and ground state.", "r²SCAN+U can choose the wrong magnetic order, or give one to a crystal that really has none.", "A U can give moments to a compound with one d electron that really has none, as it does the metal SrVO₃, and VO₂, whose ions really pair."], "caution": "The crystal's structure or ground state is in some doubt; see the notes after the results.", "structure": {"origin_choice": 2, "cell": {"a": 8.463, "c": 7.63}, "sites": [["V", "16g", 0.0475, 0.7272, 0.1256], ["O", "16g", 0.0905, 0.0889, 0.3757], ["O", "16g", 0.0981, 0.744, 0.3756]], "relaxed_in": "r²SCAN+U (U = 1 eV on V)", "starting_structure": "a calculated one from the Materials Project"}, "ground_state": {"method": "r²SCAN+U", "program": "dft", "energy_above_hull_meV_per_atom": 15, "magnetic_order": "antiferromagnetic"}, "notes_on_the_results": {"notes": ["The DFT code gave no binding energy, since with the hole the supercell's moments or occupations changed by more than it allows for a hole.", "The remaining notes are on the crystal's structure and ground state.", "The crystal lies 15 meV per atom above another structure of this formula, one from our own calculations in space group P2_1/c.", "Another structure of this formula, a measured one (COD 3000344) in space group P2_1/c, lies 6 meV per atom below the crystal."]}, "run_times": {"this_calculation": ["HSE06 single point (48 atoms, 16 k-points, spin-polarised): 14 min on 16 vCPUs (AMD EPYC).", "PBEsol+U DFPT permittivity and Born charges with their ground state (48 atoms, 54 k-points, further k-points of its own for the field's response, spin-polarised): 3.7 min on 16 vCPUs (AMD EPYC).", "pydefect, image-charge correction: 1 s on 4 vCPUs (AMD EPYC).", "HSE06 ΔSCF core-level binding energy from a ground state and a core-hole run, with its final state rejected (96 atoms, 2×2×2 k-mesh, spin-polarised): 3.6 h on 32 vCPUs (Intel Xeon).", "Together these used 121 vCPU-hours."]}}